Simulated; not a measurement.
{"formula": "La11Ni4Ge6", "space_group": "C2/m", "property": "electric field gradients and quadrupole couplings", "method": {"name": "r²SCAN", "program": "our DFT code", "known_error": "In our tests on 74 crystals, 83 quadrupole couplings of various elements lay typically 10% from the measured ones, and within 25% four times in five, though small ones can be far off."}, "notes": ["The gradients are for atoms at rest. Vzz is the tensor's principal value of largest size. A coupling is the size of eQVzz/h, for the isotope's tabulated quadrupole moment Q (Stone, IAEA, INDC(NDS)-0833, 2021). A site's number counts its element's sites in the structure's order."], "caution": "Some of these results are doubtful; see the notes after them.", "values": {"sites": {"La1": {"Vzz_1e21_V_per_m2": 30.4, "asymmetry": 0.11, "Vzz_axis": "at 89° to its shortest bond (to Ge)", "isotope": "139La", "quadrupole_coupling_size_MHz": 152, "highest_NQR_line_MHz": 32.4}, "La2": {"Vzz_1e21_V_per_m2": 9.14, "asymmetry": 0.02, "Vzz_axis": "at 37° to its shortest bond (to Ni)", "isotope": "139La", "quadrupole_coupling_size_MHz": 45.5, "highest_NQR_line_MHz": 9.76}, "La3": {"Vzz_1e21_V_per_m2": 13.2, "asymmetry": 0.34, "Vzz_axis": "at 16° to its shortest bond (to Ni)", "isotope": "139La", "quadrupole_coupling_size_MHz": 65.9, "highest_NQR_line_MHz": 13.9}, "La4": {"Vzz_1e21_V_per_m2": 9.54, "asymmetry": 0.35, "Vzz_axis": "towards a neighbouring Ge", "isotope": "139La", "quadrupole_coupling_size_MHz": 47.5, "highest_NQR_line_MHz": 10.1}, "La5": {"Vzz_1e21_V_per_m2": 6.34, "asymmetry": 0.44, "Vzz_axis": "at 56° to its shortest bond (to Ni)", "isotope": "139La", "quadrupole_coupling_size_MHz": 31.6, "highest_NQR_line_MHz": 6.63}, "La6": {"Vzz_1e21_V_per_m2": -8.76, "asymmetry": 0.19, "Vzz_axis": "at 71° to its shortest bond (to Ni)", "isotope": "139La", "quadrupole_coupling_size_MHz": 43.6, "highest_NQR_line_MHz": 9.32}, "Ni1": {"Vzz_1e21_V_per_m2": 9.23, "asymmetry": 0.27, "isotope": "61Ni", "quadrupole_coupling_size_MHz": 36.2, "highest_NQR_line_MHz": 18.3}, "Ni2": {"Vzz_1e21_V_per_m2": 8.55, "asymmetry": 0.24, "isotope": "61Ni", "quadrupole_coupling_size_MHz": 33.5, "highest_NQR_line_MHz": 16.9}, "Ge1": {"Vzz_1e21_V_per_m2": 3.36, "asymmetry": 0.7, "isotope": "73Ge", "quadrupole_coupling_size_MHz": 15.9, "highest_NQR_line_MHz": 2.55}, "Ge2": {"Vzz_1e21_V_per_m2": 3.96, "asymmetry": 0.68, "isotope": "73Ge", "quadrupole_coupling_size_MHz": 18.8, "highest_NQR_line_MHz": 3.01}, "Ge3": {"Vzz_1e21_V_per_m2": 3.72, "asymmetry": 0.86, "isotope": "73Ge", "quadrupole_coupling_size_MHz": 17.6, "highest_NQR_line_MHz": 2.75}}}, "structure": {"cell": {"a": 18.579, "b": 4.392, "c": 14.144, "beta": 105.93}, "sites": [["La", "2a", 0, 0, 0], ["La", "4i", 0.0948, 0, 0.284], ["La", "4i", 0.1448, 0, 0.8518], ["La", "4i", 0.2134, 0, 0.5992], ["La", "4i", 0.3367, 0, 0.9091], ["La", "4i", 0.4539, 0, 0.3774], ["Ni", "4i", 0.0595, 0, 0.475], ["Ni", "4i", 0.2468, 0, 0.05], ["Ge", "4i", 0.261, 0, 0.2339], ["Ge", "4i", 0.3714, 0, 0.5494], ["Ge", "4i", 0.486, 0, 0.1514]], "relaxed_in": "r²SCAN", "starting_structure": "a measured one from the Crystallography Open Database"}, "ground_state": {"method": "r²SCAN", "program": "our DFT code", "energy_above_hull_meV_per_atom": 0, "magnetic_order": "none"}, "notes_on_the_results": {"notes": ["The gradient at Ni1 and Ni2 is less sure than the known error says. In our repeats of gradients over 0.3 × 10²¹ V/m² that passed our other checks, our DFT code's and VASP's sizes differed by over a quarter at 17 of 48 sites of Ni and 12 of 44 of Ir, against 4% of all others.", "At Ni1, Ni2, Ge1, Ge2 and Ge3, a coarser mesh of k-points may change the gradient by up to a quarter, or by 0.04 × 10²¹ V/m² where it is small.", "Where the asymmetry is near 1, Vzz's sign and axis say little."]}, "run_times": {"this_property": ["Our DFT code, r²SCAN single point with electric field gradients, 2 runs (21 atoms): 48 s (192 k-points) and 93 s (400 k-points) on 16 vCPUs (AMD EPYC)."]}}